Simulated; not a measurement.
{"formula": "Na2Te", "space_group": "Fm-3m", "property": "relaxed structure and ground state", "method": {"name": "PBE0", "program": "dft", "in_general": "The crystal is relaxed with density functional theory in a plane-wave PAW code, using PBE0, a hybrid functional with a quarter of exact exchange, with spin. DFT starts from a learned potential's guess (PET-MAD or PET-OMat) where that lies near the starting structure, and from the starting structure too where the guess goes far. A few collinear magnetic orders are tried wherever a moment survives, and the relaxation keeps the starting symmetry unless such an order lowers it. All this is at 0 K, for perfectly ordered crystals, without zero-point energy, spin–orbit coupling, a Hubbard U or long-range dispersion forces. Here r²SCAN relaxes each crystal first and searches its magnetic orders. PBE0 then relaxes it again on a coarser k-mesh, and its energy is corrected to the usual mesh by the change that r²SCAN shows between the two. In HSE06, where we tested it, that leaves an error of about 2 meV per atom in an insulator, and up to 20 in a metal. Where both functionals give a crystal no moments and a gap of over 0.15 eV, and r²SCAN shows that the coarser mesh displaces its structure, that is corrected in the same way.", "caveats": ["Spin–orbit coupling, which is left out, may narrow this gap. In our tests on 257 tellurides, pooled over methods from PBE and r²SCAN to hybrids and G₀W₀, it took 0.2 eV off the gap in the median, and up to 0.6."]}, "values": {"volume_Å3_per_atom": 32.14, "density_g_per_cm3": 2.99, "formation_energy_eV_per_atom": -1.075, "band_gap_eV": 3.52, "least_direct_gap_eV": 3.52, "magnetic_order": "none"}, "structure": {"cell": {"a": 7.279}, "sites": [["Na", "8c", 0.25, 0.25, 0.25], ["Te", "4a", 0, 0, 0]], "relaxed_in": "PBE0", "starting_structure": "a measured one from the Crystallography Open Database", "before_relaxation": {"space_group": "Fm-3m", "cell": {"a": 7.331}, "sites": [["Na", "8c", 0.25, 0.25, 0.25], ["Te", "4a", 0, 0, 0]]}}, "measured": ["Measured at an unlisted temperature: a = 7.331 Å (Klemm et al., Zeitschrift für anorganische und allgemeine Chemie 241, 281, 1939; COD 1538741). Cells that old were often given in kX units, and so may be 0.2% too short. The relaxed volume is 2.1% smaller."], "notes_on_the_results": {"notes": ["Relaxed Na₂Te: space group Fm-3m, 3 atoms in the primitive cell, 32.14 Å³ per atom, 2.99 g/cm³", "Neighbours: Na has 4 Te at 3.15 Å [NaTe₄ tetrahedron]. Te has 8 Na at 3.15 Å [TeNa₈ cube]. The shortest Na–Na distance is 3.64 Å.", "Formation energy: −1.075 eV per atom, from bcc Na (space group Im-3m) and trigonal Te (space group P3_121).", "Magnetism: no moments.", "r²SCAN had relaxed the crystal to 32.14 Å³ per atom.", "Band gap (PBE0): 3.52 eV, direct, at Γ. Spin–orbit coupling, which is left out, may narrow this gap. In our tests on 257 tellurides, pooled over methods from PBE and r²SCAN to hybrids and G₀W₀, it took 0.2 eV off the gap in the median, and up to 0.6. On this structure r²SCAN's gap is 2.67 eV, and direct."]}, "run_times": {"this_calculation": ["The learned potential PET-MAD, first guess at the structure, which DFT may not use (3 atoms): 10 s on 4 vCPUs (AMD EPYC).", "r²SCAN single point, 3 runs (3 atoms): from 3 s (5×5×5 k-mesh, spin-polarised) to 3 s (4×4×4 k-mesh) on 4 vCPUs (AMD EPYC), summing to 9 s.", "r²SCAN relaxation (3 atoms, 5×5×5 k-mesh, 4 steps): 4 s on 4 vCPUs (AMD EPYC).", "PBE0 relaxation (3 atoms, 4×4×4 k-mesh, 2 steps): 5 s on 16 vCPUs (AMD EPYC).", "r²SCAN single point with band energies, 2 runs (3 atoms, 5×5×5 k-mesh): 3 s (bands at 29 k-points) and 3 s (bands at 2 k-points) on 4 vCPUs (AMD EPYC).", "PBE0 single point (3 atoms, 5×5×5 k-mesh): 4 s on 16 vCPUs (AMD EPYC).", "Together these used 4.3 vCPU-minutes."]}}